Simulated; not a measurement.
{"property": "binding of a point defect to a dislocation", "host": "GaP", "host_structure": "zinc-blende", "dislocation": "30° Shockley partial", "burgers_vector": "1/6⟨112⟩, 2.23 Å long", "line": "⟨110⟩", "glide_plane": "{111}", "core": "Ga core", "form": "glide set, with its core atoms paired along the line", "defect": "As in place of Ga", "series": ["Substitutes for Ga, and its vacancy, at the 30° Shockley partial (Ga core) in GaP, by defect", "As in place of Ga at the dislocations of GaP, by dislocation"], "definition": "The defect's energy in the perfect crystal less that at its best place found at the core, each over the same cell without it, so that a positive value means attraction. The defect is defined by the atoms added and removed, and may take any shape. The main value has the Fermi level at the middle of each method's own gap, and on each side the charge that HSE06 makes stable there, among those found. The cores' own bands keep their filling.", "cell": "A periodic cell of 576 atoms, 15.4 Å long along the line, has two straight dislocations of opposite sign, joined by a ribbon of intrinsic stacking fault. Each lies 19 Å from the nearest other, and the cell was strained to cancel its mean stress, except along the line. The two cores are chemically unlike, and can carry opposite charges, which shifts each one's electrostatic potential. One dislocation takes the defect.", "method": "Plane-wave PAW DFT in our DFT code, at 0 K, with no vibrations or spin–orbit coupling. Every run has a cutoff of 330 eV (the middle of its fade, and below the program's default for many elements) and Gaussian smearing of 0.01 eV. r²SCAN relaxed the structures, at its own lattice. The values in HSE06 and a dielectric-dependent r²SCAN hybrid (10.7% exact exchange, which is 1/ε∞ in r²SCAN) are single points on those. Each supercell's energy follows our DFT code's search for lower electronic states, magnetic ones included. The reference is a perfect supercell of 576 atoms with the same length along the line. Forces are under 0.02 eV/Å, at the k-point (¼, ¼, ¼). Charged cells have Kumagai and Oba's correction, with r²SCAN's static permittivity (a mean of 11.4), and the two cells are aligned by the potential at the atoms farthest from the cores. A charge counts only where our own test finds its carriers bound to the defect, and not spread through the cell or along a core. A carrier that only a hybrid's own relaxation would trap is missed.", "search": "At the core the learned potential PET-MAD made 62 relaxations, from unlike sites and from random leaps. At each charge of the main search another learned potential relaxed 42 starts. DFT relaxed 18 structures: the lowest of those and some sites picked for their strain or bonding, and at other charges its own lowest and some with a bond opened. The perfect crystal was searched likewise, with 13 in DFT.", "known_errors": "This kind of calculation missed its small check against measurements. In Si, r²SCAN binds neutral O 44% and neutral B 90% more strongly than measured, and neutral Au 53% more weakly, though measurements average over sites. A weaker check of sites, mostly against images of nitride alloys, passed with 9 of 10: in eight cases in GaN, AlN and diamond (four from one experiment) r²SCAN puts the solute on the observed side of the core, as its size alone would, and in GaN it picks the dislocation that gathers more Al, but not the one that gathers more Mg. Binding energies in other hosts, and the charge levels, are unchecked. In 15 repeats, a cell with 1.8 times the atoms changed r²SCAN's binding by 0.025 eV (3%) on average, and by up to 0.08 eV (20%) for a charged dopant in GaAs. In 5, a longer line changed it by 0.016 eV (1%) on average. In 29 random cases, two searches from different seeds, one twice as wide and neither with exchanges of atoms, gave main values within 0.05 eV in 25. For a vacancy and an interstitial in SiC they differed by 0.6 and 0.7 eV (19 and 66%). In 6 cases the energy at some charge differed by over 0.1 eV, so the other charges and the levels are less sure. On 67 bindings in 14 semiconductors, r²SCAN in VASP differed by 0.024 eV (2%) on average, and at most by 0.18 eV (43%), for Cu in InP. That leaves out five in which VASP ended in another spin state, and those in which it gave no value. In 58 tests of r²SCAN, PBEsol and RPBE on small cells, these settings gave forces within 0.5% of those at 600 eV with the default cores.", "doubts": ["A charged defect's binding here includes the electrostatic potential of a charged line, which depends on the distance to the other core, and in a real crystal on its screening."], "charge": {"at_the_core": 2, "in_the_perfect_crystal": 1}, "binding_energy_eV": {"r²SCAN": 1.43, "HSE06": 1.65, "dielectric-dependent r²SCAN hybrid": 1.56}, "agreement": "All find attraction. They span 0.22 eV, or 14% of their mean size.", "by_charge": {"+2": {"r²SCAN at the core": "3 P + 1 Ga at 2.31–2.78 Å, 0.0 μB", "r²SCAN in the perfect crystal": "4 P at 2.36 Å, 0.0 μB", "binding_eV": {"r²SCAN": 1.92, "HSE06": 1.97}}, "+1": {"r²SCAN at the core": "3 P + 1 Ga at 2.31–2.63 Å, 1.0 μB", "r²SCAN in the perfect crystal": "4 P at 2.44–2.45 Å, 1.0 μB", "binding_eV": {"r²SCAN": 1.46, "HSE06": 1.53}}, "0": {"r²SCAN at the core": "3 P + 1 Ga at 2.29–2.80 Å, 0.0 μB", "r²SCAN in the perfect crystal": "4 P at 2.50–2.52 Å, 0.0 μB", "binding_eV": {"r²SCAN": 1.14, "HSE06": 1.26}}, "−1": {"r²SCAN at the core": "not calculated", "r²SCAN in the perfect crystal": "4 P at 2.47–2.78 Å, 1.0 μB"}, "−2": {"r²SCAN at the core": "changes the other dislocation's bonds, probably by passing carriers to it", "r²SCAN in the perfect crystal": "4 P at 2.45–3.04 Å, 0.0 μB, and metastable, as freeing carriers to a band gains 0.09 eV"}}, "charge_levels": {"about": "Transitions between the charges that count, in eV above the perfect crystal's valence edge, so with no shallow, hydrogen-like ones. HSE06 has only the charges that r²SCAN makes stable in or near its gap, at the core or in the crystal. The core's are given only within the window in which the clean core stays neutral, as judged by the clean array's bands and by opening a bond to trap two carriers.", "r²SCAN": {"crystal's_gap": 1.85, "in_the_perfect_crystal": {"+2/+1": 0.43, "+1/0": 0.87}, "window": [0.42, 1.47], "at_the_core": {"+2/+1": 0.89, "+1/0": 1.19}, "binding_eV_with_the_Fermi_level_at_the_window's_ends": [1.92, 1.14]}, "HSE06": {"crystal's_gap": 2.23, "in_the_perfect_crystal": {"+2/+1": 0.8, "+1/0": 1.19, "0/−1": 2.19}, "window": [0.71, 1.96], "at_the_core": {"+2/+1": 1.24, "+1/0": 1.46}, "binding_eV_with_the_Fermi_level_at_the_window's_ends": [1.97, 1.26]}}, "by_place": {"about": "r²SCAN's binding at each unlike place that it relaxed, with the charge 0 there and in the perfect crystal. It leaves out 1 where the defect didn't hold that charge or the other dislocation changed, which may be lower.", "columns": ["x from the core's middle (Å)", "y", "the clean site's volume (% over the crystal's)", "nearest atoms", "binding (eV)"], "rows": [[-0.1, 0.7, 1.9, "3 P + 1 Ga at 2.29–2.80 Å", 1.14], [0.3, 0.7, 1.2, "3 P + 1 Ga at 2.29–2.78 Å", 1.14], [1.8, -2.6, 5.1, "4 P at 2.41–2.76 Å", 0.67], [-1.1, 3.8, -4.7, "4 P at 2.38–2.57 Å", 0.09], [-9.5, -8.9, 0.2, "4 P at 2.49–2.54 Å", 0.02, "between the dislocations"]]}, "structures_in_r²SCAN": {"about": "Of the main states. Atoms are given in Å from the guest, with z along the line, and at the core y normal to {111}. The crystal's nearest neighbours are 2.36 Å apart. A Löwdin charge depends on its basis, and suits only a comparison of the two places.", "clean_core": {"period_ang": 7.71, "in_7.71_ang_of_line": {"rings_of_3_4_5_or_7_atoms": {"5": 3}, "atoms_without_their_four_usual_neighbours": {"Ga bonded to 1 Ga and 3 P": 2}}, "shortest_and_longest_bonds_ang": {"Ga–P": [2.32, 2.46], "Ga–Ga": [2.48, 2.48]}, "least_and_greatest_bond_angle_deg": [88, 128]}, "at_the_core": {"ang_from_the_core's_middle": 0.8, "side": "the extra half-plane's (compressed)", "clean_site's_Voronoi_volume_percent_over_the_crystal's": 1.2, "clean_site's_neighbours": {"Ga": 1, "P": 3}, "electron's_potential_energy_at_the_clean_site_over_the_far_atoms'_eV": 0.71, "nearest_atoms": "3 P + 1 Ga at 2.31–2.78 Å", "ang_off_its_site": 0.06, "host_atoms_that_moved_over_0.3_bonds": 0, "Lowdin_charge_e": 0.28, "moment_added_to_the_cell_muB": 0.0, "charge_correction_eV": 0.27, "atoms": ["As 0.00 0.00 0.00", "P 2.03 -1.03 0.40", "P 0.03 2.22 0.73", "P -1.91 -0.99 1.02", "Ga -0.04 -0.01 -2.78", "Ga -3.19 -0.23 -0.89", "Ga -1.11 3.06 -1.16", "Ga 3.18 -0.25 -1.57", "P -2.07 -1.06 -2.79", "Ga 2.28 2.96 0.58", "P 0.01 2.27 -3.07", "Ga 1.74 -3.43 -0.04", "Ga 3.08 -0.19 2.42", "P -3.26 2.13 -0.99", "Ga -1.69 -3.38 1.42", "P 1.93 -1.03 -3.47", "P 3.30 2.12 -1.38", "Ga -1.09 2.93 2.76", "P -0.53 -4.12 -0.45"]}, "in_the_perfect_crystal": {"nearest_atoms": "4 P at 2.44–2.45 Å", "ang_off_its_site": 0.0, "host_atoms_that_moved_over_0.3_bonds": 0, "Lowdin_charge_e": 0.32, "moment_added_to_the_cell_muB": 1.0, "guest's_Hirshfeld_moment_muB": 0.1, "charge_correction_eV": 0.07, "atoms": ["As 0.00 0.00 0.00", "P 0.00 2.44 0.00", "P 1.15 -0.81 2.00", "P 1.15 -0.81 -2.00", "P -2.31 -0.81 0.00", "Ga -0.02 0.02 -3.89", "Ga -0.02 0.02 3.89", "Ga 1.11 -3.19 1.93", "Ga 1.11 -3.19 -1.93", "Ga -1.13 3.16 -1.96", "Ga -1.13 3.16 1.96", "Ga -2.23 -3.19 0.00", "Ga 2.27 3.16 0.00", "Ga -3.36 0.02 1.96", "Ga -3.36 0.02 -1.96", "Ga 3.38 0.02 1.93", "Ga 3.38 0.02 -1.93"]}}, "run_times": ["r²SCAN relaxation of the host alone in the dipole's cell, with a search for lower electronic states, in our DFT code (576 atoms): 46 s on one H200.", "a search of a defect's sites and shapes, with the learned potential PET-MAD, 2 runs (576 atoms): 115 to 229 s each on 16 vCPUs (AMD EPYC, Intel Xeon).", "r²SCAN relaxation of the defect in the dipole's cell, with a search for lower electronic states, in our DFT code, 18 runs (576 atoms): 48 to 130 s each on one H100.", "relaxations with a learned potential, and not DFT, 9 runs (576 atoms): 3 to 8 s each on one shared H100.", "HSE06 single point of the defect in the dipole's cell, with a search for lower electronic states, in our DFT code, 3 runs (576 atoms): 109 to 113 s each on one H100.", "HSE06 single point of the host alone in the dipole's cell, with a search for lower electronic states, in our DFT code (576 atoms): 86 s on one H100.", "r²SCAN relaxation of carriers that the clean core traps, in the dipole's cell, with a search for lower electronic states, in our DFT code, 2 runs (576 atoms): 43 to 76 s each on one H100.", "HSE06 single point of carriers that the clean core traps, in the dipole's cell, with a search for lower electronic states, in our DFT code (576 atoms): 87 s on one H100.", "dielectric-dependent r²SCAN hybrid single point of the defect in the dipole's cell, with a search for lower electronic states, in our DFT code (576 atoms): 147 s on one H100.", "dielectric-dependent r²SCAN hybrid single point of the host alone in the dipole's cell, with a search for lower electronic states, in our DFT code (576 atoms): 116 s on one H200.", "r²SCAN relaxation of the host alone in the perfect supercell, with a search for lower electronic states, in our DFT code (576 atoms): 35 s on one H200.", "r²SCAN relaxation of the defect in the perfect supercell, with a search for lower electronic states, in our DFT code, 13 runs (576 atoms): 47 to 135 s each on one H100.", "HSE06 single point of the defect in the perfect supercell, with a search for lower electronic states, in our DFT code, 5 runs (576 atoms): 107 to 122 s each on one H100.", "HSE06 single point of the host alone in the perfect supercell, with a search for lower electronic states, in our DFT code (576 atoms): 79 s on one H200.", "dielectric-dependent r²SCAN hybrid single point of the defect in the perfect supercell, with a search for lower electronic states, in our DFT code (576 atoms): 141 s on one H100.", "dielectric-dependent r²SCAN hybrid single point of the host alone in the perfect supercell, with a search for lower electronic states, in our DFT code (576 atoms): 112 s on one H200."]}